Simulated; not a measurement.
{"formula": "Ca3Ag2Sn3", "space_group": "Cmcm", "property": "electric field gradients and quadrupole couplings", "method": {"name": "r²SCAN", "program": "dft", "known_error": "In our tests on 74 crystals, 83 quadrupole couplings of various elements lay typically 10% from the measured ones, and within 25% four times in five, though small ones can be far off."}, "notes": ["The gradients are for atoms at rest. Vzz is the tensor's principal value of largest size. A coupling is the size of eQVzz/h, for the isotope's tabulated quadrupole moment Q (Stone, IAEA, INDC(NDS)-0833, 2021). A site's number counts its element's sites in the structure's order.", "Spin–orbit coupling is left out, which can move the gradients at and beside Sn. In our tests it moved some heavy elements' by next to nothing, and Bi's in Bi₂Se₃ by over half."], "caution": "Some of these results are doubtful; see the notes after them.", "structure": {"cell": {"a": 4.716, "b": 11.3, "c": 15.71}, "sites": [["Ca", "4c", 0, 0.1401, 0.25], ["Ca", "8f", 0, 0.411, 0.1102], ["Ag", "8f", 0, 0.2919, 0.6019], ["Sn", "4c", 0, 0.8484, 0.25], ["Sn", "8f", 0, 0.1152, 0.0396]], "relaxed_in": "r²SCAN", "starting_structure": "a calculated one from the Alexandria database"}, "values": {"sites": {"Ca1": {"Vzz_1e21_V_per_m2": 1.09, "asymmetry": 0.12, "Vzz_axis": "along a", "isotope": "43Ca", "quadrupole_coupling_size_MHz": 1.07, "highest_NQR_line_MHz": 0.23}, "Ca2": {"Vzz_1e21_V_per_m2": 1.11, "asymmetry": 0.29, "Vzz_axis": "at 54° to its shortest bond (to Ag)", "isotope": "43Ca", "quadrupole_coupling_size_MHz": 1.09, "highest_NQR_line_MHz": 0.232}, "Ag": {"Vzz_1e21_V_per_m2": 6.06, "asymmetry": 0.57}, "Sn1": {"Vzz_1e21_V_per_m2": 7.31, "asymmetry": 0.34}, "Sn2": {"Vzz_1e21_V_per_m2": 13.5, "asymmetry": 0.31}}}, "ground_state": {"method": "r²SCAN", "program": "dft", "energy_above_hull_meV_per_atom": 29, "magnetic_order": "none"}, "notes_on_the_results": {"notes": ["At Ag, Sn1 and Sn2, a coarser mesh of k-points may change the gradient by up to a quarter, or by 0.04 × 10²¹ V/m² where it is small."]}, "run_times": {"this_property": ["r²SCAN single point with electric field gradients, 2 runs (16 atoms): 17 s (288 k-points) and 28 s (480 k-points) on 16 vCPUs (AMD EPYC)."]}}